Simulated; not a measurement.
{"step": "Hf(N(CH3)2)2(NH3)(Cp)* → Hf(N(CH3)2)2(NH2)(Cp)* + H*", "abbreviations": {"Cp": "cyclopentadienyl, C5H5"}, "face": "HfN(100)", "about": "Part of a network of reactions for the thermal atomic layer deposition of HfN on itself. The slab was cut from the crystal at rev-vdW-DF2's lattice (a = 4.529 Å), and is 6.9 Å thick, with its lowest 50% of atoms held and Hf and N outermost. In rev-vdW-DF2 it had the lowest surface energy of 6 endings with the film's own formula, of 6 low-index faces that aren't polar, each in its smallest cell. In rev-vdW-DF2's tests of this slab with Cl, CO and an adatom, a finer k-mesh than the energies' moved an energy of adsorption by up to 0.02 eV (1.1%), a wider cell (where the site was the same) by 0.01 eV (0.6%), and more held layers by 0.07 eV (3.0%), where the percentages are of those energies' mean size. Its low work function can bring the program's warning of density in the vacuum, but 7.5 Å more vacuum moved the energies of NH₃, NH₂ and Br by at most 0.001 eV (0.1% of their binding). Vibrations are taken on a rigid slab, so by the reduced mass the stretch of a bond to one of its N, other than H's, can be a quarter or more too low.", "method": "Plane-wave PAW DFT in our DFT code. rev-vdW-DF2 made the structures and vibrations, from starts that learned potentials proposed, and r²SCAN+rVV10, optB88-vdW and RPBE are single points on those structures. optB88-vdW is close kin to rev-vdW-DF2, so their agreement shows little, and RPBE has no dispersion, so it binds large fragments too weakly. A star marks what is adsorbed. Each fragment is alone in its cell on a clean face, where a film that grows is crowded and rough. Energies are electronic, with no zero-point energy unless they say so. The slab is Hf60N60, with its lowest 60 atoms held, in a cell of 1.54 nm² by 27.5 Å, with a dipole correction. Its k-mesh is 2×2 shifted for structures and 3×3 shifted for energies, which are extrapolated from a Gaussian smearing of 0.2 eV. Each energy had a search for lower electronic states. rev-vdW-DF2's also tested for a magnet, and the other methods have spin only where it found one. Wavenumbers are with the slab held still, so by the reduced mass the stretch of a bond to one of its atoms is too low, by up to about half where that atom is much the lighter. Reactants and products are each at their lowest found, and apart, from runs that aren't among those timed here. Atoms count as bonded within 1.22 times the sum of their covalent radii plus 0.1 Å, and hollows of different stacking aren't told apart.", "search": "The learned potential PET-MAD began 18 scans and 40 guesses with the bonds half made, and refined the lowest, which it also tried at 24 other places. Another learned potential climbed from 32 copies of the lowest tops. DFT tried 3 of the lowest paths, and a lower one may exist. Moves between sites and conformers are taken to be faster than the step. One calculator jumped between all these structures, which is the likely cause of any warning on its trajectory's energy.", "known_errors": ["Against 15 barriers of small molecules on Ru, Rh, Ir and NiAl, derived from measurements (three are those of functionals that match molecular beams, one of them RPBE), the mean absolute error was 0.41 eV (46% of the mean size) in rev-vdW-DF2, 0.50 (55%) in r²SCAN+rVV10, 0.35 (39%) in optB88-vdW and 0.16 (18%) in RPBE. On average rev-vdW-DF2 put the 7 from the gas 0.56 eV (77%) too low, the 5 splittings on the surface 0.29 eV (31%) too low and the 3 recombinations 0.28 eV (22%) too high. In rev-vdW-DF2, 29 differences between them of over 0.2 eV (0.87 on average) were 58% off, and 86% had the right sign. So rev-vdW-DF2 missed our pass mark (0.2 eV and 25%, with differences under 50% off and 85% right in sign). RPBE met it. Trends between faces are barely tested. No measured case had a halogen, a precursor or a large ligand, or was on Mo or a silicide.", "In all 26 whole reactions that were checked against tabulated enthalpies (of metal halides, carbonyls and RuO₄), all four methods put the way from the gaseous precursor to the film too far uphill, by a mean 1.6 to 1.9 eV a molecule (47% to 57% of the mean size). Their spread doesn't show this error, and how it's shared among the steps is unknown.", "A random 162 steps were searched again on PET-MAD alone, about three times as hard and from another seed. In rev-vdW-DF2 its top was over 0.1 eV lower (about 14% of a typical barrier) in 24, and that much higher in 11. Only 10 of the lower ones were converged saddles that lead to the products, and those were at most 0.5 eV lower.", "As a test of the program alone, VASP made r²SCAN+rVV10 single points on the same structures for 1099 steps of smaller fragments without spin. Its barriers differed from our DFT code's by a mean 0.004 eV (0.6% of their mean size), and by at most 0.03."], "outcome": "The top is a saddle that was converged on DFT's forces, with a negative curvature along its mode. DFT relaxations from its two sides gave the structures before and after it. Those could stop at 0.05 eV/Å, so either may be a shelf and no true minimum.", "top_above_the_reactants_eV": {"rev-vdW-DF2": 0.89, "r²SCAN+rVV10": 0.97, "optB88-vdW": 0.86, "RPBE": 0.83, "range": "0.14 eV, 16% of their mean size (0.11 eV without RPBE)"}, "reaction_energy_eV": {"r²SCAN+rVV10": -1.82, "optB88-vdW": -1.72, "RPBE": -1.78, "signs": "agree"}, "rates": {"about": "By transition-state theory, at kT/h over the highest in free energy of the top and the two sides, with no tunnelling, diffusion or count of equivalent paths. Where two fragments meet, a constant is per site, and is to be multiplied by both coverages. The adsorbate's atoms vibrate harmonically on a rigid slab, with imaginary modes and those under 50 cm⁻¹ raised to that, which understates the entropy of what is loosely bound.", "°C": [200, 300, 400], "forward": {"rev-vdW-DF2_zero_point_change_to_the_top_eV": -0.08, "rev-vdW-DF2_prefactor_over_the_top_at_300_°C_per_s": "1.1e+13", "log10_rate_constant_per_s": {"rev-vdW-DF2": [4.4, 5.9, 7.0], "r²SCAN+rVV10": [3.6, 5.3, 6.5], "optB88-vdW": [4.7, 6.2, 7.2], "RPBE": [5.1, 6.5, 7.5], "range": [1.5, 1.2, 1.0], "range_without_RPBE": [1.1, 0.9, 0.7]}}, "backward": {"rev-vdW-DF2_zero_point_change_to_the_top_eV": -0.02, "rev-vdW-DF2_prefactor_over_the_top_at_300_°C_per_s": "1.1e+13", "log10_rate_constant_per_s": {"rev-vdW-DF2": [-12.5, -8.0, -4.8], "r²SCAN+rVV10": [-16.4, -11.3, -7.6], "optB88-vdW": [-14.3, -9.5, -6.1], "RPBE": [-14.5, -9.7, -6.3], "range": [3.9, 3.3, 2.8], "range_without_RPBE": [3.9, 3.3, 2.8]}}}, "in_rev-vdW-DF2": {"apart": {"Hf(N(CH3)2)2(NH3)(Cp)*": "Hf to 4 Hf and 1 N; N to 1 Hf (×2); C to 1 Hf (×2)", "Hf(N(CH3)2)2(NH2)(Cp)*": "Hf to 4 Hf and 1 N; N to 1 Hf (×3)", "H*": "H to 1 Hf"}, "along_the_path": {"before": {"eV_against_the_top_on_the_structures_mesh": -0.44, "parting_N30–H31_Å": 1.03, "bonded": "Hf to 4 Hf and 1 N; N to 1 Hf (×2); C to 1 Hf"}, "top": {"eV_against_the_top_on_the_structures_mesh": 0.0, "parting_N30–H31_Å": 1.33, "bonded": "Hf to 4 Hf and 1 N; N to 1 Hf (×2); C to 1 Hf"}, "after": {"eV_against_the_top_on_the_structures_mesh": -1.91, "parting_N30–H31_Å": 2.38, "bonded": "Hf to 4 Hf and 1 N; N to 1 Hf (×2); C to 1 Hf; H to 1 Hf (×2)"}}, "at_the_top": {"bonds_to_the_slab_Å": {"Hf1–N(s)": [2.26], "Hf1–Hf(s)": [3.26, 3.26, 3.31, 3.35], "N6–Hf(s)": [2.3], "N15–Hf(s)": [2.3], "C20–Hf(s)": [2.73]}, "own_bonds_Å": {"Hf1–N6": 2.45, "C2–N6": 1.46, "N6–C7": 1.48, "Hf1–N15": 2.45, "C11–N15": 1.46, "N15–C16": 1.48, "Hf1–C20": 2.63, "Hf1–C22": 2.63, "C20–C22": 1.42, "Hf1–C24": 2.58, "C22–C24": 1.41, "Hf1–C26": 2.57, "C24–C26": 1.43, "Hf1–C28": 2.62, "C20–C28": 1.42, "C26–C28": 1.41, "Hf1–N30": 2.24, "Hf1–H31": 2.12, "N30–H31": 1.33}, "bader_charge_e": -0.67, "bader_charges_e": {"Hf1": 1.94, "C2": 0.33, "N6": -1.18, "C7": 0.32, "C11": 0.33, "N15": -1.18, "C16": 0.32, "C20": -0.31, "C22": -0.12, "C24": -0.13, "C26": -0.13, "C28": -0.13, "N30": -1.14}, "work_function_eV": {"clean": 2.87, "with_it": 2.67}, "d_band_centre_of_the_bonded_atoms_when_clean_eV": 1.44, "largest_move_of_a_slab_atom_Å": 0.18, "wavenumbers_cm-1": "1322i 34 65 67 79 111 121 125 142 158 181 191 197 206 226 226 229 255 264 270 275 303 320 371 375 403 407 411 446 447 519 524 550 576 579 586 771 784 828 830 843 873 895 898 938 994 1006 1008 1010 1040 1052 1061 1063 1086 1088 1112 1113 1134 1175 1179 1203 1235 1280 1360 1362 1363 1383 1391 1392 1409 1410 1420 1426 1429 1431 1442 1446 1453 1453 1512 2690 2691 2833 2835 2862 2866 2905 2906 2952 2952 2966 3000 3001 3128 3141 3206 3207 3422 3519", "structure_Å": "Hf1 0.00 0.00 2.36; C2 3.30 0.14 2.76; H3 4.33 -0.14 2.41; H4 3.09 1.15 2.41; H5 3.39 0.13 3.87; N6 2.31 -0.83 2.30; C7 2.77 -2.11 2.87; H8 2.60 -2.18 3.96; H9 3.86 -2.23 2.69; H10 2.28 -2.97 2.39; C11 -1.44 2.97 2.77; H12 -0.44 3.26 2.41; H13 -1.48 3.04 3.87; H14 -2.16 3.75 2.41; N15 -1.82 1.64 2.30; C16 -3.16 1.44 2.87; H17 -3.15 1.26 3.96; H18 -3.78 2.34 2.69; H19 -3.69 0.60 2.39; C20 -1.35 -2.24 2.62; H21 -1.80 -2.96 1.92; C22 -2.09 -1.26 3.33; H23 -3.10 -0.97 3.09; C24 -1.31 -0.82 4.42; H25 -1.57 -0.05 5.14; C26 -0.08 -1.55 4.40; H27 0.74 -1.43 5.10; C28 -0.13 -2.44 3.30; H29 0.60 -3.19 3.03; N30 0.87 1.45 3.83; H31 1.08 1.80 2.57; H32 0.36 2.22 4.26; H33 1.79 1.36 4.26; Hf(s) -1.90 1.27 0.03; Hf(s) 1.23 2.05 0.01; Hf(s) -1.15 -1.92 -0.08; Hf(s) 2.02 -1.08 0.03; N(s) 0.03 0.05 0.10"}}, "notes": ["Whatever has over nine atoms other than H is in a wider cell than the rest. Each energy is taken against its own cell's clean slab."], "run_times": ["a search for a fragment's poses with the learned potential PET-MAD (153 atoms): 1,738 s on 16 vCPUs (AMD EPYC).", "a search for a step's saddles with the learned potential PET-MAD (153 atoms): 3,779 s on 16 vCPUs (Intel Xeon).", "rev-vdW-DF2 search for a saddle and its ends in our DFT code, with the learned potential PET-MAD choosing the steps, 2 runs (153 atoms): 1,862 to 4,342 s each on 16 vCPUs (AMD EPYC).", "rev-vdW-DF2 relaxation of a slab in our DFT code (120 atoms): 125 s on 16 vCPUs (AMD EPYC).", "a run of our DFT code that needed more memory, 2 runs (120 to 153 atoms): 345 to 375 s each on 16 vCPUs (AMD EPYC, Intel Xeon).", "rev-vdW-DF2 single point on a slab in our DFT code, with a search for lower electronic states, 2 runs (120 to 153 atoms): 730 to 1,102 s each on 32 vCPUs (AMD EPYC, Intel Xeon).", "r²SCAN+rVV10 single point on a slab in our DFT code, with a search for lower electronic states, 2 runs (120 to 153 atoms): 718 to 994 s each on 16 vCPUs (AMD EPYC, Intel Xeon).", "optB88-vdW single point on a slab in our DFT code, with a search for lower electronic states, 2 runs (120 to 153 atoms): 267 to 323 s each on 16 vCPUs (AMD EPYC, Intel Xeon).", "RPBE single point on a slab in our DFT code, with a search for lower electronic states, 2 runs (120 to 153 atoms): 226 to 312 s each on 16 vCPUs (Intel Xeon).", "rev-vdW-DF2 single point on a slab in our DFT code, with a search for lower electronic states (120 atoms): 122 s on 16 vCPUs (AMD EPYC).", "searches for saddles and their ends with a learned potential, and not DFT (153 atoms): 31 s on one shared H100.", "rev-vdW-DF2 force constants of an adsorbate by finite differences in our DFT code, 6 runs (153 atoms): 1,378 to 5,825 s each on 16 vCPUs (AMD EPYC, Intel Xeon)."]}